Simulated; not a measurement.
{"formula": "LiNi2Si", "space_group": "Fm-3m", "property": "relaxed structure and formation energy", "method": {"name": "r²SCAN", "program": "dft", "known_error": "On alloys and other crystals with few anions or none in our tests, it missed measured formation enthalpies by 0.05 eV per atom and volumes by 1.5% on average. Its competing phases and elements may have used one too. Put on one zero, their energies agreed within 0.13 meV per atom in nine of ten, but about one magnetic run in fifty ended in another state."}, "notes": ["A learned potential took the relaxation's first steps, and DFT finished it. No distortion of lower symmetry was looked for, except any that an order of spins or orbitals brings, so the crystal may be unstable against one.", "The hull is built from a list of measured and predicted phases of these elements, in the same method. Most of those were relaxed by a learned potential and then loosely by DFT, which in a few left the potential's cell as it was.", "In our tests the cohesive energies of 22 transition metals missed by 0.4 eV per atom on average, and a compound carries its elements' errors in proportion.", "The states at the Fermi level are averaged over about 0.1 eV.", "The formation energy is relative to bcc Li, ferromagnetic fcc Ni and diamond Si.", "Our list of phases has no other structure of this formula, so none was compared."], "structure": {"cell": {"a": 5.486}, "sites": [["Li", "4a", 0, 0, 0], ["Ni", "8c", 0.25, 0.25, 0.25], ["Si", "4b", 0.5, 0.5, 0.5]], "relaxed_in": "r²SCAN", "before_relaxation": {"source": "a calculated one from the Materials Project", "space_group": "Fm-3m", "cell": {"a": 5.484}, "sites": [["Li", "4a", 0, 0, 0], ["Ni", "8c", 0.25, 0.25, 0.25], ["Si", "4b", 0.5, 0.5, 0.5]]}}, "values": {"formation_energy_eV_per_atom": -0.482, "energy_above_hull_meV_per_atom": 0, "cohesive_energy_eV_per_atom": 4.37, "band_gap_eV": 0.0, "states_at_fermi_level_per_eV_per_atom": 0.54, "unenhanced_sommerfeld_coefficient_mJ_per_K2_per_mol_of_atoms": 1.27, "density_g_per_cm3": 6.13, "volume_Å3_per_atom": 10.32, "magnetic_order": "none", "dimensions_of_bonding": 3, "is_polar": false, "nearest_neighbours_Å": {"Li–Ni": 2.38, "Ni–Si": 2.38}, "neighbours": {"Li": "8 Ni at 2.38 Å and 6 Si at 2.74 Å", "Ni": "4 Li at 2.38 Å, 4 Si at 2.38 Å and 6 Ni at 2.74 Å", "Si": "8 Ni at 2.38 Å and 6 Li at 2.74 Å"}, "shortest_distances_of_other_pairs_Å": {"Li–Li": 3.88, "Si–Si": 3.88}, "lowest_mixture_of_other_formulas": [{"formula": "Li3Ni3Si2", "space_group": "R3m", "share_of_atoms": 0.667, "formation_energy_eV_per_atom": -0.434, "structure_is_by_analogy": true}, {"formula": "Ni3Si", "space_group": "Pm-3m", "share_of_atoms": 0.333, "formation_energy_eV_per_atom": -0.437, "structure_is_from": "the Materials Project"}], "energy_above_that_mixture_meV_per_atom": -47}, "notes_on_the_results": {"notes": ["The relaxed crystal is itself among the listed phases, one from the Materials Project, and the Materials Project or the COD lists a sample in its space group.", "No lower state came from starting with parallel or opposed spins. The first, coarse run had moments, which died in the relaxation."]}, "run_times": {"relaxation_and_ground_state": ["r²SCAN single point, 11 runs: from 4 s (4 atoms, 1,024 k-points, light settings) to 9 s (8 atoms, 512 k-points, spin-polarised, light settings) on 4 vCPUs (AMD EPYC), summing to 73 s.", "r²SCAN relaxation, 3 runs (4 atoms): from 9 s (1,024 k-points, spin-polarised, 5 steps) to 11 s (17×17×17 k-mesh, 5 steps) on 4 vCPUs (AMD EPYC), summing to 31 s.", "r²SCAN single point with band energies (4 atoms, 1,024 k-points, bands at 177 k-points): 6 s on 4 vCPUs (AMD EPYC).", "Together these used 7.3 vCPU-minutes."]}}